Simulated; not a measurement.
{"formula": "Mn3O4", "space_group": "I4_1/amd", "property": "the optical frequencies, with the atoms that move in each", "method": {"name": "lattice dynamics at Γ, starting from the crystal as relaxed in revTPSS", "program": "VASP 6.6.1", "run_in": "revTPSS", "as_run": ["VASP calculated the vibrations at Γ from displacements in revTPSS, for the relaxed crystal, in its magnetic order and averaged over that order's domains."], "in_general": "The harmonic frequencies at the zone centre of the primitive cell are calculated in the ground state's own method and magnetic order, for a metal or an insulator. They leave out the longitudinal shift, anharmonicity and the rest of the zone, so they can't show that a crystal is stable. Against 15 or more crystals' measurements, r²SCAN's and HSE06's highest frequency was typically 2 or 3% off, more if soft. Our DFT code gives the force constants, or VASP the forces on displaced atoms, from which our own scripts take them. The scripts impose the crystal's symmetry and the acoustic sum rule, and find the modes."}, "values": {"lowest_optical_vibration_at_Γ_in_cm⁻¹": 109, "highest_vibration_at_Γ_without_the_longitudinal_shift_in_cm⁻¹": 602}, "structure": {"origin_choice": 2, "cell": {"a": 5.744, "c": 9.402}, "sites": [["Mn", "4a", 0, 0.75, 0.125], ["Mn", "8d", 0, 0, 0.5], ["O", "16h", 0, 0.0251, 0.2572]], "relaxed_in": "revTPSS", "starting_structure": "a measured one from the Crystallography Open Database"}, "notes_on_the_results": {"notes": ["VASP calculated the vibrations at Γ from displacements in revTPSS, for the relaxed crystal, in its magnetic order and averaged over that order's domains.", "Optical vibrations at Γ in cm⁻¹, each with the element that has the largest share of its kinetic energy: 109 (×2, 80% Mn), 147 (×2, 92% Mn), 150 (×2, 82% Mn), 161 (76% Mn), 173 (94% Mn), 184 (98% Mn), 204 (80% Mn), 224 (×2, 51% Mn), 247 (87% Mn), 263 (68% O), 277 (×2, 88% O), 290 (100% O), 338 (51% O), 343 (79% O), 356 (×2, 56% O), 367 (82% Mn), 370 (100% O), 386 (100% O), 418 (62% O), 449 (80% O), 473 (×2, 94% O), 475 (×2, 66% O), 496 (87% O), 536 (×2, 100% O), 568 (80% O), 573 (×2, 72% O), 580 (97% O), 596 (100% O), 602 (85% O). In a polar crystal these are the transverse frequencies.", "Each element's frequency in cm⁻¹, if one of its atoms moved in every primitive cell, all in step, with the other atoms held, as a root mean square over sites and directions: Mn 267 and O 431. The root mean square of all the frequencies at Γ, with the three acoustic ones as zero, is 370 cm⁻¹."]}, "run_times": {"this_calculation": ["VASP, revTPSS forces in one displaced cell for Γ phonons, 22 runs (14 atoms, 144 k-points, spin-polarised): 11 to 72 min each on 16 vCPUs, summing to 7.0 h."]}}